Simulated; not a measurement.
{"series": "cyclo[C(C)CCHCHCHCH]*, on the clean faces of conductors", "what_changes": "the face", "about": "These values are gathered from the members' own records, and the series may have further members that aren't given here. A pair of members is compared in the methods that have both. The methods disagree on it if two put it in opposite orders, each by more than any stated margin, and it's otherwise too close to tell if one is within that margin. Signs are counted likewise. A percentage is null where the mean size is within the margin. Agreement between methods doesn't show that they're right.", "quantities": [{"quantity": "the energy of 7 CH4(g) → cyclo[C(C)CCHCHCHCH]* + 12 H2(g), in eV", "methods_and_checks": ["Plane-wave PAW DFT. rev-vdW-DF2 made the structures and vibrations, from starts that learned potentials proposed, and r²SCAN+rVV10, optB88-vdW and RPBE are single points on those structures. optB88-vdW is close kin to rev-vdW-DF2, so their agreement shows little, and RPBE has no dispersion, so it binds large fragments too weakly. A star marks what is adsorbed. Each fragment is alone in its cell on a clean face, where a film that grows is crowded and rough. Energies are electronic, with no zero-point energy unless they say so. Against 9 binding energies of H, O and small molecules on Ru, Rh and Ir, derived from measurements, the mean absolute error was 0.33 eV (29% of the mean size) in rev-vdW-DF2, 0.49 (43%) in r²SCAN+rVV10, 0.33 (29%) in optB88-vdW and 0.29 (25%) in RPBE. In rev-vdW-DF2, all of them were too strong. RPBE's error is mostly that of NH₃ and two alkanes, which it binds too weakly or not at all. In rev-vdW-DF2, 7 differences between them of over 0.2 eV (0.61 on average) were 25% off, and 100% had the right sign. So rev-vdW-DF2 missed our pass mark (0.2 eV and 25%, with differences under 50% off and 85% right in sign). Trends between faces are barely tested. No measured case had a halogen, a precursor or a large ligand, or was on Mo or a compound."], "members": [{"member": "Mo(110)", "rev-vdW-DF2": 6.01, "r²SCAN+rVV10": 6.89, "optB88-vdW": 6.16, "RPBE": 8.44}, {"member": "Ru(10-15)", "rev-vdW-DF2": 5.57, "r²SCAN+rVV10": 6.28, "optB88-vdW": 5.83, "RPBE": 8.3}], "agreement": {"margin": 0.05, "all methods but RPBE": {"on_each_member's_sign": {"agree": 2, "disagree": 0}, "on_each_pair's_order": {"agree": 1, "disagree": 0}}, "all methods": {"on_each_member's_sign": {"agree": 2, "disagree": 0}, "on_each_pair's_order": {"agree": 1, "disagree": 0}}, "r²SCAN+rVV10 against rev-vdW-DF2": {"on_each_member's_sign": {"agree": 2, "disagree": 0}, "on_each_pair's_order": {"agree": 1, "disagree": 0}, "mean_difference": 0.795, "mean_absolute_difference_as_percent_of_the_mean_size": 13.7, "mean_absolute_difference_in_changes_between_members_as_percent_of_their_mean_size": 38.6}, "optB88-vdW against rev-vdW-DF2": {"on_each_member's_sign": {"agree": 2, "disagree": 0}, "on_each_pair's_order": {"agree": 1, "disagree": 0}, "mean_difference": 0.205, "mean_absolute_difference_as_percent_of_the_mean_size": 3.5, "mean_absolute_difference_in_changes_between_members_as_percent_of_their_mean_size": 25.0}, "RPBE against rev-vdW-DF2": {"on_each_member's_sign": {"agree": 2, "disagree": 0}, "on_each_pair's_order": {"agree": 1, "disagree": 0}, "mean_difference": 2.58, "mean_absolute_difference_as_percent_of_the_mean_size": 44.6, "mean_absolute_difference_in_changes_between_members_as_percent_of_their_mean_size": 68.2}}}]}